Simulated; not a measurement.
{"formula": "Y7Pt2Se2", "space_group": "Imm2", "property": "electric field gradients and quadrupole couplings", "method": {"name": "r²SCAN", "program": "dft", "known_error": "In our tests on 74 crystals, 83 quadrupole couplings of various elements lay typically 10% from the measured ones, and within 25% four times in five, though small ones can be far off."}, "notes": ["The gradients are for atoms at rest. Vzz is the tensor's principal value of largest size. A site's number counts its element's sites in the structure's order.", "Spin–orbit coupling is left out, which can move the gradients at and beside Pt. In our tests it moved some heavy elements' by next to nothing, and Bi's in Bi₂Se₃ by over half."], "caution": "Some of these results are doubtful; see the notes after them.", "structure": {"cell": {"a": 3.912, "b": 15.272, "c": 9.432}, "sites": [["Y", "2a", 0, 0, 0], ["Y", "4d", 0, 0.1219, 0.3999], ["Y", "4d", 0, 0.3164, 0.6095], ["Y", "4d", 0, 0.3651, 0.2506], ["Pt", "4d", 0, 0.2398, 0.9083], ["Se", "2a", 0, 0, 0.6476], ["Se", "2b", 0, 0.5, 0.7474]], "relaxed_in": "r²SCAN", "starting_structure": "a calculated one, made by putting other elements into a structure from the Materials Project or the Crystallography Open Database and relaxing it with the learned potential PET-OMat"}, "values": {"sites": {"Y1": {"Vzz_1e21_V_per_m2": 7.14, "asymmetry": 0.18}, "Y2": {"Vzz_1e21_V_per_m2": 5.48, "asymmetry": 0.45}, "Y3": {"Vzz_1e21_V_per_m2": 6.67, "asymmetry": 0.06}, "Y4": {"Vzz_1e21_V_per_m2": 2.17, "asymmetry": 0.31}, "Pt": {"Vzz_1e21_V_per_m2": null}, "Se1": {"Vzz_1e21_V_per_m2": -5.06, "asymmetry": 0.81, "Vzz_axis": "along a"}, "Se2": {"Vzz_1e21_V_per_m2": 0.47, "asymmetry": 0.22, "Vzz_axis": "along b"}}}, "ground_state": {"method": "r²SCAN", "program": "dft", "energy_above_hull_meV_per_atom": 18, "magnetic_order": "none"}, "notes_on_the_results": {"notes": ["In 10²¹ V/m², Vzz comes out as +24.4 (asymmetry 0.66) at Pt. That isn't given as a value, since it's what is left of large parts that cancel, on which our codes have disagreed.", "By Löwdin's projections, Se1's p orbital along the axis of Vzz holds 1.62 electrons, and the two across it 1.56 each on average; Se2's p orbital along the axis of Vzz holds 1.56 electrons, and the two across it 1.57 each on average. These counts move charge from anions to cations, so they compare only between sites with like neighbours, and to about 0.03 electron. In our tests an imbalance of under 0.2 electron followed the gradient poorly.", "At Y1, Y2, Y3 and Y4, a coarser mesh of k-points may change the gradient by up to a quarter, or by 0.04 × 10²¹ V/m² where it is small.", "Where the asymmetry is near 1, Vzz's sign and axis say little."]}, "run_times": {"this_property": ["r²SCAN single point with electric field gradients (11 atoms, 864 k-points): 28 s on 16 vCPUs (AMD EPYC).", "r²SCAN single point with electric field gradients (11 atoms, 320 k-points): 48 s on 4 vCPUs (AMD EPYC).", "r²SCAN single point (11 atoms, 320 k-points): 64 s on 4 vCPUs (AMD EPYC).", "Together these used 15 vCPU-minutes."]}}